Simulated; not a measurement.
{"formula": "NaYbP2S6", "space_group": "P-1", "property": "a calculation that gave no result", "of": "relaxed structure and ground state", "method": {"name": "r²SCAN", "program": "ABINIT 10.8.3", "in_general": "The crystal is relaxed with density functional theory in ABINIT, a plane-wave PAW code, using r²SCAN, a meta-GGA functional, with spin. DFT starts from a learned potential's guess (PET-MAD or PET-OMat) where that lies near the starting structure, and from the starting structure too where the guess goes far. A few collinear magnetic orders are tried wherever a moment survives, and the relaxation keeps the starting symmetry unless such an order lowers it. All this is at 0 K, for perfectly ordered crystals, without zero-point energy, spin–orbit coupling, a Hubbard U or long-range dispersion forces. ABINIT's PAW files are the JTH set, which was made with PBE."}, "notes": ["Its times may leave out other runs that it had begun."], "structure": {"relaxed_in": null, "starting_structure": "a measured one from the Crystallography Open Database", "before_relaxation": {"space_group": "P-1", "cell": {"a": 6.824, "b": 7.037, "c": 9.107, "alpha": 87.17, "beta": 87.62, "gamma": 88.3}, "sites": [["Na", "2i", 0.0317, 0.1023, 0.2323], ["Yb", "2i", 0.4727, 0.6186, 0.2441], ["P", "2i", 0.15, 0.536, 0.5269], ["P", "2i", 0.4341, 0.8913, 0.9355], ["S", "2i", 0.153, 0.5268, 0.7489], ["S", "2i", 0.2023, 0.7959, 0.059], ["S", "2i", 0.2029, 0.7916, 0.4293], ["S", "2i", 0.3329, 0.3335, 0.4425], ["S", "2i", 0.3536, 0.3193, 0.0595], ["S", "2i", 0.3762, 0.0191, 0.7402]]}}, "notes_on_the_results": {"notes": ["The electrons did not reach self-consistency."]}, "run_times": {"this_calculation": ["ABINIT, r²SCAN single point, with its SCF unconverged, 4 runs (20 atoms, 12 k-points, spin-polarised, light settings): 3.2 to 3.8 h each on 16 vCPUs (AMD EPYC), summing to 14 h.", "ABINIT, check of an input that wasn't run, unfinished, 2 runs: 1 to 2 s each on 16 vCPUs (AMD EPYC).", "Together these used 225 vCPU-hours."]}}